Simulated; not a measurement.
{"formula": "CaLaPd2In4", "space_group": "Amm2", "property": "optical response and colour of a metal", "method": {"name": "r²SCAN", "program": "dft", "known_error": "In our tests on 21 metals, its reflectance near 633 nm missed the measured one by 4 percentage points in the median, but by 19 to 28 in copper, TiN and AuAl₂, and in an earlier test by 38 in VN."}, "notes": ["The spectrum is that of independent particles, without local fields or spin–orbit coupling. The free electrons' damping isn't calculated, but taken as 0.1 eV. The transitions between bands are smeared by 0.1 eV, and their lifetimes, which would smooth peaks and dips, are left out.", "A reflectance is a flat surface's at normal incidence, and the colour is that of its mirror reflection in daylight. They and ε are means over polarisations. The film is free-standing and has that mean ε, and the sunlight is AM1.5G. The sphere is far smaller than the wavelength, and a value for a range is a mean over photon energy.", "r²SCAN misplaces the f levels of La, so the transitions from or to them are unreliable.", "The lowest plasmon is taken as the first energy at which ε₁ rises through zero with an ε₂ under 2, or under 5 if that zero is sharp. The strongest peak of energy loss can lie far higher. Over 8 eV ε₁ often grazes zero, so the plasmon can be many eV wide, and another zero could have counted. Its energy hasn't been tested against measurement."], "structure": {"cell": {"a": 7.729, "b": 4.574, "c": 10.551}, "sites": [["Ca", "2a", 0, 0, 0], ["La", "2b", 0.5, 0, 0.1387], ["Pd", "2a", 0, 0, 0.2808], ["Pd", "2b", 0.5, 0, 0.8583], ["In", "4c", 0.1939, 0, 0.7141], ["In", "4c", 0.2967, 0, 0.4266]], "relaxed_in": "r²SCAN", "starting_structure": "a calculated one from the Open Quantum Materials Database"}, "values": {"unscreened_plasma_energy_of_free_electrons_eV": 3.6, "least_unscreened_plasma_energy_over_polarisations_eV": 3.49, "polarisation_of_plasmon_and_onset": "none, as they are those of the mean ε", "lowest_plasmon_eV": 11.89, "interband_onset_eV": null, "reflectance_percent": {"450 nm": 55, "550 nm": 55, "633 nm": 53, "650 nm": 53}, "permittivity_at_633_nm": {"ε1": -0.14, "ε2": 19}, "interband_ε2": {"0.5 eV": 69, "0.75 eV": 45, "1 eV": 28, "1.25 eV": 24, "1.5 eV": 23, "2 eV": 19, "3 eV": 11, "5 eV": 6.4}, "plasmonic_quality_−ε1/ε2_at_633_nm": 0.01, "colour_CIELAB": {"L*": 79, "a*": -2, "b*": 0, "C*": 2}, "sunlight_absorbed_by_an_opaque_piece_percent": 41, "daylight_through_a_10_nm_film_percent": 23, "width_of_hyperbolic_range_eV": 0.0, "absorption_of_a_small_sphere_in_water_um2_per_um3": {"400 to 700 nm": 17, "700 to 1350 nm": 6.1}, "mean_interband_ε2_from_800_to_2500_nm": 35}, "ground_state": {"method": "r²SCAN", "program": "dft", "energy_above_hull_meV_per_atom": 0, "magnetic_order": "none"}, "notes_on_the_results": {"notes": ["The free electrons' plasma energy is 3.60 eV (3.5 along a, 3.7 along b and 3.6 along c). With the transitions between bands, the lowest plasmon lies at 11.89 eV, where the mean ε₁ rises through zero and ε₂, with the free electrons' part, is 0.63.", "The mean ε₂ of the transitions between bands is already over 1 at 0.3 eV, the lowest energy that is looked at, so no onset is given. A clear window, in which it stays under 1 just above the plasmon, is looked for only where the plasmon lies under 5 eV.", "At 633 nm, by axis, ε is −1.5 + 16i along a, 1.8 + 19i along b and −0.68 + 24i along c. Depending on the polarisation, it reflects 52% along a, 52% along b and 57% along c, a contrast of 5 points.", "The absorption of a small sphere of it in water has no strong, clear peak between 0.5 and 5 eV, but rises to 82 μm² per μm³ by 5 eV. The sphere's plasmon needs ε₁ near −3.5 and a small ε₂.", "From 1.45 eV to 2.22 eV, ε₁ is negative for one polarisation and positive for another, and that is the widest of several such stretches. But to count as hyperbolic it has to be larger in size than ε₂ in both, and no such range is 0.05 eV wide. Within that stretch it comes nearest at 1.72 eV, where ε is −2.2 + 18i along a, 2.4 + 18i along b and −3.2 + 24i along c."]}, "run_times": {"this_property": ["r²SCAN single point with independent-particle optics (8 atoms, 320 k-points, 80 empty bands, k·p interpolation between the k-points): 88 min on 4 vCPUs (AMD EPYC)."]}}